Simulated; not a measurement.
{"formula": "Ba3Cr2O8", "space_group": "Cc", "property": "magnetic ground state among collinear orders", "method": {"name": "r²SCAN+U (U = 1 eV on Cr)", "program": "dft", "known_error": "On oxides and halides with a U in our tests, it told rightly whether a magnet has a net moment or is an antiferromagnet in 158 of 184, missed measured ordered moments by 0.3 μB on average, and gave an order to 10 of 11 that really have none. Its competing phases and elements may have used any of our builds. Put on one zero, their energies agreed within 0.13 meV per atom in nine of ten, but about one magnetic run in fifty ended in another state."}, "notes": ["The moments are spins alone, and a site's is that within a sphere whose radius is about 0.4 of its atom's shortest bond.", "A label such as Cr1 counts that element's sites, in the structure's order."], "caution": "Some of these results are doubtful; see the notes after them.", "structure": {"cell": {"a": 9.961, "b": 5.748, "c": 14.628, "beta": 103.05}, "sites": [["Ba", "4a", 0, 0.238, 0], ["Ba", "4a", 0.0916, 0.2512, 0.3088], ["Ba", "4a", 0.3861, 0.2512, 0.1911], ["Cr", "4a", 0.1922, 0.2483, 0.6102], ["Cr", "4a", 0.2854, 0.2507, 0.8897], ["O", "4a", 0.1112, 0.2495, 0.8461], ["O", "4a", 0.1285, 0.4928, 0.651], ["O", "4a", 0.1287, 0.0078, 0.6546], ["O", "4a", 0.138, 0.2288, 0.4929], ["O", "4a", 0.3084, 0.2674, 0.0071], ["O", "4a", 0.3548, 0.4875, 0.8473], ["O", "4a", 0.3555, 0.0099, 0.8516], ["O", "4a", 0.3666, 0.2523, 0.6494]], "relaxed_in": "r²SCAN+U (U = 1 eV on Cr)", "starting_structure": "a calculated one from the Materials Project"}, "values": {"magnetic_order": "ferromagnetic", "kind_of_order_is_decided_in_this_method": true, "net_moment_μB_per_formula_unit": 2.0, "magnetisation_T": 0.11, "site_moments_μB": {"Cr1": 0.77, "Cr2": 0.77}, "list_of_orders": [{"order": "parallel spins", "energy_meV_per_magnetic_atom": 0}, {"order": "spins opposed in none of the Cr1–Cr2 pairs at 3.98 Å and all at 4.57 Å", "energy_meV_per_magnetic_atom": 1.3}, {"order": "spins opposed in half of the Cr1–Cr2 pairs at 3.98 Å and half at 4.57 Å", "energy_meV_per_magnetic_atom": 1.8}, {"order": "spins opposed in none of the Cr1–Cr2 pairs at 3.98 Å and 2/3 at 4.57 Å", "energy_meV_per_magnetic_atom": 2.1}, {"order": "spins opposed in all of the Cr1–Cr2 pairs at 3.98 Å and none at 4.57 Å", "energy_meV_per_magnetic_atom": 2.3}]}, "ground_state": {"method": "r²SCAN+U", "program": "dft", "energy_above_hull_meV_per_atom": 0}, "notes_on_the_results": {"notes": ["By their coarse meshes of k-points, the list's energies can be several meV off.", "The crystal's relaxation began in space group P1 with 26 atoms in the primitive cell, and ended within 0.03 Å of the higher symmetry of space group Cc.", "This is the lowest state found from 12 collinear starts. The list's distances and energies, per Cr, are from rougher runs with fewer k-points, on the structure relaxed from parallel spins. With the two compared states relaxed and with the full k-points, the best other state lies 1.3 meV per Cr higher. The list leaves out further states, from +2.8 up.", "The electrons with a U may settle in several states, and this is the lowest that a search found in this cell.", "In our tests on oxides of tetravalent or pentavalent Cr, so narrow a gap in r²SCAN with a U was typically a quarter of HSE06's. So it may be several times too narrow, though the only one that we could set against measurement was too wide."]}}